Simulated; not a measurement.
{"molecule": "GeCl2I2", "what": "The cross section and rate for the ionisation of dichlorodiiodogermane by electrons, with its polarisability, in the gas", "formula": "Cl2GeI2", "about": "Each species is calculated as one molecule in vacuum, in its lowest form found. Molecules are chosen to fill series, and some have never been made.", "series": ["The ions of MCl2I2, in the gas", "The ions of GeI2X2, in the gas", "The ions of GeCl2X2, in the gas", "The ions of GeClₙI2, in the gas", "The ions of GeCl₄₋ₙIₙ, in the gas", "The ions of GeCl2Iₙ, in the gas"], "method": {"structure": "The lowest form found of the neutral, a singlet, from starts that the learned potential OrbMol-v2 proposed. It was relaxed in ωB97X-D3(BJ), in PySCF.", "cross_section": "The binary-encounter-Bethe (BEB) model of Kim and Rudd (Phys. Rev. A 50, 3954), a formula with no fitted constant, on the binding and kinetic energies of Hartree–Fock orbitals from PySCF 2.15.1. Those are in def2-TZVP. The level with the largest share (92%) of the orbital that ωB97X-D3(BJ)'s ion lacks is moved to ωB97M-V's vertical ionisation energy, as is any that lies above that, and the others keep Hartree–Fock's energies, which are often too deep. The rates depend strongly on those levels, so they're rougher than the peak. It's the total over all the ions that a collision gives, but leaves out excitation followed by autoionisation. Orbitals of like energies are listed together. Atoms beyond Ne have that basis uncontracted, and SBKJC core potentials, after Huo and Kim (Chem. Phys. Lett. 319, 576). Ionisation from those cores is left out.", "on_G₀W₀'s_levels": "The same sum, on ωB97X-D3(BJ)'s orbitals in that basis, with their binding energies from PySCF's G₀W₀ (density-fitted, by analytic continuation), and with no level moved. Each estimates a band of the photoelectron spectrum, without spin–orbit coupling, though beyond about 20 eV a real band often breaks up into satellites. Levels that DFT puts deeper than 40 eV only keep DFT's energies, and are marked so. A level's make-up is Löwdin's, in the free atoms' orbitals.", "dipole_and_polarisability": "ωB97M-V without its VV10 term, in PySCF, with all electrons in x2c-TZVPPall and diffuse functions. The polarisability is the electronic part alone, from the dipole in small static fields."}, "checks_against_measurements": ["On 13 measured peak cross sections of main-group molecules (etchants, CO2 and halides of Si, Ga, Ge and Sn), BEB on Hartree–Fock's levels is off by a mean of 1.54 Å² (20.6%), and it misses the limits that were set beforehand (20% in values, 50% in their differences, and 85% of those with the right sign). Its mean signed error is -9.8%, and its largest is 3.71 Å². Its differences between related molecules are 38% off, and 10 of the 11 that are clearly not zero have the right sign. On those 13, BEB on G₀W₀'s levels is off by 22.7%, and misses the limits too. On 7 more (alcohols, oxides of nitrogen and C2H2), which are too few to judge, the two are off by 12.5% and 20.6%, or 16.1% and 19.5% with a rough value for SiMe4.", "The rates, and the cross sections away from the peak, aren't checked.", "On 240 measured photoelectron bands up to 20 eV, of 50 small closed-shell molecules with no metal (matched in order), G₀W₀ is off by a mean of 0.24 eV (1.6%) and at most 1.0 eV, which passes the limit of 3% that was set beforehand. On 58 measured first bands of closed shells, many with heavy atoms, G₀W₀ is off by a mean of 0.15 eV (1.3%) and at most 0.5 eV, which passes the limit of 3% that was set beforehand. Radicals' aren't checked.", "On 16 measured polarisabilities (of hydrides, halides, three metallocenes and OsO4), ωB97M-V is off by a mean of 0.31 Å³ (3.6%), which passes the limit of 6% that was set beforehand, as do its trends. It had no case like this one, so this counts as unchecked."], "vertical_ionisation_energy_eV": {"ωB97M-V": 9.9, "PBE0-D3(BJ)": 9.59, "r²SCAN-D4": 9.44, "B2GP-PLYP-D3(BJ)": 9.74, "CCSD(T)": 9.85}, "Hartree–Fock_orbitals_[binding_eV,kinetic_eV,electrons]": [[10.6, 14.1, 2, "moved to the ionisation energy"], [10.8, 14.1, 2], [11.1, 13.9, 4], [12.0, 18.5, 2], [12.9, 24.2, 2], [13.1, 20.5, 2], [13.4, 22.5, 2], [14.6, 17.6, 4], [15.2, 20.7, 2], [19.1, 15.2, 2], [24.9, 10.4, 2], [25.7, 9.7, 2], [29.9, 14.7, 2], [30.8, 12.7, 2]], "BEB_cross_section_Å²": {"10 eV": 0.0206, "12 eV": 0.891, "15 eV": 3.66, "20 eV": 8.53, "30 eV": 14.3, "50 eV": 18.1, "70 eV": 18.3, "100 eV": 17.1, "200 eV": 12.7, "500 eV": 7.08, "1000 eV": 4.19}, "its_peak": {"eV": 62, "Å²": 18.4}, "BEB_rate_coefficient_for_Maxwellian_electrons_m³_per_s": {"kT = 2 eV": {"value": 5.5e-16, "with_the_methods'_highest_and_lowest_ionisation_energies": [5.5e-16, 6.2e-16]}, "kT = 3 eV": {"value": 4.7e-15, "with_the_methods'_highest_and_lowest_ionisation_energies": [4.7e-15, 5e-15]}, "kT = 5 eV": {"value": 3e-14, "with_the_methods'_highest_and_lowest_ionisation_energies": [3e-14, 3.1e-14]}, "kT = 10 eV": {"value": 1.5e-13, "with_the_methods'_highest_and_lowest_ionisation_energies": [1.5e-13, 1.5e-13]}}, "on_G₀W₀'s_levels": {"G₀W₀_levels_[binding_eV,kinetic_eV,electrons,make-up]": [[10.2, 14.4, 2, "98% I 5p"], [10.4, 14.7, 2, "93% I 5p"], [10.7, 14.5, 4, "89% I 5p"], [11.4, 19.8, 2, "49% Cl 3p, 45% I 5p"], [12.1, 24.0, 2, "95% Cl 3p"], [12.4, 21.7, 4, "86% Cl 3p"], [13.7, 16.7, 4, "45% Cl 3p, 26% I 5p"], [14.3, 20.6, 2, "72% Cl 3p"], [17.7, 15.1, 2, "30% Cl 3p, 28% Ge 4s"], [21.8, 10.6, 2, "86% I 5s"], [22.4, 10.2, 2, "72% I 5s"], [25.3, 14.9, 2, "87% Cl 3s"], [26.1, 12.4, 2, "73% Cl 3s"]], "BEB_cross_section_Å²": {"12 eV": 1.16, "15 eV": 4.59, "20 eV": 9.88, "30 eV": 16.2, "50 eV": 20.2, "70 eV": 20.2, "100 eV": 18.7, "200 eV": 13.8, "500 eV": 7.64, "1000 eV": 4.51}, "its_peak": {"eV": 60, "Å²": 20.4}, "BEB_rate_coefficient_for_Maxwellian_electrons_m³_per_s": {"kT = 2 eV": 6.8e-16, "kT = 3 eV": 5.6e-15, "kT = 5 eV": 3.5e-14, "kT = 10 eV": 1.7e-13}, "agreement": "Its first level, at 10.16 eV, is within 1% of ωB97M-V's vertical ionisation energy without its spin–orbit shift. Its peak is 11% above that on Hartree–Fock's levels, and its rate at kT = 3 eV is 21% above theirs."}, "in_ωB97M-V": {"dipole_moment_D": 1.05, "mean_polarisability_Å³": 19.1}, "atoms_in_ωB97X-D3(BJ)_Å": "Ge 0.000 0.000 0.000; Cl -0.129 1.615 -1.372; Cl -1.239 0.472 1.659; I 2.323 -0.242 0.756; I -0.821 -2.044 -1.082", "run_times": ["ωB97X-D3(BJ) relaxations of a neutral species, with its vibrations, and its single points in four functionals and with spin–orbit coupling, and its ions at that structure, its Hartree–Fock orbitals and its dipole in small fields, in PySCF (5 atoms): 788 s on 8 vCPUs (AMD EPYC).", "ωB97X-D3(BJ) single points of a neutral and its cation, with the neutral's Hartree–Fock orbitals and G0W0 levels, in PySCF (5 atoms): 125 s on 8 vCPUs (AMD EPYC)."]}